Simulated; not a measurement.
{"material": "amorphous Si₆₂Al₁₅B₁₄Ti₉ oxide", "family": "silicate glasses and oxynitrides", "design": {"base": "Si", "second": "Al", "second_percent": 15, "third": "B", "third_percent": 14, "fourth": "Ti", "fourth_percent": 9, "nitrogen": 0}, "nominal_atomic_percent": {"Al": 5.25, "B": 4.9, "O": 64.97, "Si": 21.72, "Ti": 3.15}, "method": "One cell of this glass, which learned potentials quenched from the melt and DFT then relaxed. One cell's values scatter about the glass's. Springs kept the hot anions from pairing. So fast a quench leaves more disorder than a real glass has, and the composition may really crystallise or unmix. VASP then calculated the cells in r²SCAN+rVV10 at one k-point, without spin. A cell counts as relaxed if no force is over 0.15 eV/Å. A learned potential proposes how the ions follow a strain or a field, and directions in which it slides are pinned. That can leave one cell's modulus a fifth too high. The moduli are Voigt's averages, an upper bound. Neighbours are counted within 1.32 times the cation's usual distance to its three nearest anions, and their means are over the cations. The mean bond length averages each kind of bond's median. The formation energy is from the elements' crystals and molecules, whose runs had their own cutoff and k-meshes, with no correction. The electrons' responses are plain r²SCAN's. The spectrum is of independent electrons on a finer mesh, with the empty bands raised by HSE06's shift. Tauc's line is fitted where α is 30,000 to 100,000 per cm, and no gap is given where it ends well below the cells' lowest transitions. The index is at 633 nm, from ε∞ in a finite field, with that spectrum's dispersion.", "check_against_measurements": {"summary": "Against measurements on dense films and bulk glasses of oxides and oxynitrides, this method's mean error, and its root-mean-square error in a change, were: density 1% low and 5% (45 cases); Young's modulus 18% low and 21% (29 cases); index 1% high and 3% (34 cases); dielectric constant κ 3% low and 37% (76 cases); Tauc gap 13% low and 23% (31 cases, and 1 with no value). Over amorphous materials of all sorts, they were 1% high and 2% for 50 bond lengths, and 1% high and 13% for 53 coordination numbers. No formation energy or thermal conductivity was compared.", "properties": {"density": {"bar": "met", "least_change_taken_as_resolved": "12%"}, "Young's modulus": {"bar": "missed, with an error in a change of 21% (23% among films), against a bar of 11% and 64% for predicting no change", "least_change_taken_as_resolved": "26%"}, "refractive index": {"bar": "missed, with an error in a change of 4.1% among films, against a bar of 3.5% and 19% for predicting no change", "least_change_taken_as_resolved": "7%"}, "dielectric constant κ": {"bar": "missed, with an error in a change of 37% (45% among films), against a bar of 15% and 90% for predicting no change", "least_change_taken_as_resolved": "57%"}, "Tauc gap": {"bar": "missed, with an error in a change of 23%, against a bar of 9% and 39% for predicting no change", "least_change_taken_as_resolved": "26%"}, "mean bond length": {"bar": "missed, with an error in a change of 2.7% among films, against a bar of 2% and 22% for predicting no change", "least_change_taken_as_resolved": "4%"}, "mean coordination number": {"bar": "missed, with an error in a change of 13% (15% among films), against a bar of 10% and 69% for predicting no change", "least_change_taken_as_resolved": "17%"}}}, "atoms_in_the_cell": {"Al": 6, "B": 4, "O": 63, "Si": 21, "Ti": 3}, "density_g_per_cm3": 2.259, "youngs_modulus_gpa": 61.644, "mean_coordination": 4.0, "mean_bond_length_angstrom": 1.648, "formation_energy_ev_per_atom": -2.953, "static_dielectric_constant": 4.602, "refractive_index": 1.524, "tauc_gap_ev": 4.124, "bulk_modulus_gpa": 44.676, "shear_modulus_gpa": 24.269, "electronic_dielectric_constant": 2.284, "hse06_gap_between_levels_at_gamma_ev": 4.253, "failures": [], "structure_from_the_learned_potential": {"cubic_cell_side_angstrom": 11.26, "positions_angstrom": {"Al": [[2.494, 7.034, 2.873], [8.07, 3.723, 10.717], [11.226, 8.247, 4.691], [7.165, 7.53, 7.154], [6.906, 2.233, 6.489], [0.103, 4.269, 9.485]], "B": [[8.439, 1.837, 8.781], [9.804, 5.115, 0.447], [8.163, 0.909, 3.334], [8.297, 3.017, 4.303]], "O": [[2.442, 2.293, 2.266], [8.65, 2.14, 9.973], [8.546, 4.866, 1.029], [2.067, 6.346, 1.359], [6.742, 3.016, 0.465], [9.669, 8.907, 4.077], [9.834, 4.445, 10.53], [10.61, 8.299, 9.329], [6.179, 6.516, 10.845], [5.094, 5.606, 8.589], [8.181, 7.785, 8.472], [2.339, 3.206, 4.668], [0.582, 7.283, 3.233], [1.348, 4.605, 10.626], [8.688, 1.696, 4.306], [2.124, 1.975, 10.947], [6.258, 0.975, 5.479], [3.661, 9.591, 5.173], [1.906, 11.176, 1.348], [5.163, 10.648, 3.451], [3.719, 5.789, 10.769], [0.498, 4.655, 3.32], [0.961, 4.922, 5.901], [8.574, 9.843, 10.092], [5.744, 8.473, 7.176], [7.774, 3.52, 5.476], [5.888, 3.27, 7.41], [1.6, 7.049, 10.042], [4.526, 1.992, 3.8], [8.098, 7.28, 5.664], [11.071, 5.37, 8.173], [8.792, 7.412, 10.998], [8.228, 8.667, 2.181], [11.094, 7.275, 6.105], [11.227, 0.475, 10.95], [4.517, 8.036, 9.457], [1.761, 0.377, 9.026], [1.889, 10.962, 6.583], [8.363, 3.655, 3.119], [3.875, 10.235, 8.091], [7.386, 5.615, 4.23], [7.019, 5.627, 6.991], [1.591, 9.084, 8.424], [6.976, 0.347, 11.234], [8.135, 1.547, 7.587], [7.344, 4.406, 9.319], [3.704, 8.294, 2.919], [6.064, 8.382, 4.151], [4.334, 1.159, 0.886], [6.434, 9.095, 0.257], [9.504, 6.107, 3.156], [2.428, 0.534, 4.235], [2.745, 5.812, 4.088], [9.599, 5.13, 6.031], [8.776, 11.125, 2.825], [1.059, 9.314, 11.05], [1.086, 9.527, 4.545], [10.803, 5.778, 1.046], [6.827, 1.218, 2.898], [7.102, 6.477, 2.224], [10.713, 9.949, 1.705], [0.176, 2.543, 9.192], [6.141, 10.179, 9.149]], "Si": [[2.129, 5.911, 11.07], [8.08, 5.456, 5.717], [0.561, 10.561, 0.654], [0.904, 8.424, 9.715], [0.95, 1.398, 9.975], [11.078, 5.949, 2.644], [7.033, 10.184, 10.475], [4.842, 6.512, 9.921], [5.593, 0.822, 4.042], [4.599, 9.165, 3.917], [11.031, 5.745, 6.624], [8.156, 5.238, 2.691], [2.248, 10.44, 5.114], [5.045, 9.198, 8.437], [2.703, 1.311, 1.014], [6.287, 4.62, 8.167], [2.885, 2.004, 3.783], [2.282, 10.486, 8.057], [1.685, 4.679, 4.493], [9.442, 9.661, 2.645], [9.067, 8.331, 9.665]], "Ti": [[7.653, 7.651, 3.815], [7.234, 7.525, 0.626], [6.102, 1.496, 0.993]]}}, "structure_relaxed_by_dft": {"cubic_cell_side_angstrom": 11.268, "positions_angstrom": {"Al": [[2.492, 7.044, 2.875], [8.07, 3.743, 10.722], [11.243, 8.251, 4.695], [7.159, 7.54, 7.153], [6.901, 2.246, 6.493], [0.097, 4.278, 9.5]], "B": [[8.432, 1.857, 8.81], [9.809, 5.145, 0.443], [8.172, 0.902, 3.326], [8.299, 3.018, 4.302]], "O": [[2.428, 2.28, 2.258], [8.664, 2.154, 10.003], [8.547, 4.888, 1.026], [2.078, 6.358, 1.359], [6.743, 3.032, 0.459], [9.694, 8.912, 4.088], [9.839, 4.478, 10.528], [10.611, 8.296, 9.293], [6.192, 6.501, 10.859], [5.107, 5.624, 8.597], [8.161, 7.786, 8.485], [2.345, 3.207, 4.659], [0.584, 7.288, 3.238], [1.344, 4.605, 10.645], [8.707, 1.701, 4.281], [2.126, 1.963, 10.943], [6.271, 0.99, 5.467], [3.685, 9.606, 5.185], [1.912, 11.168, 1.331], [5.178, 10.656, 3.445], [3.718, 5.794, 10.767], [0.489, 4.658, 3.333], [0.969, 4.917, 5.914], [8.594, 9.846, 10.096], [5.743, 8.491, 7.19], [7.787, 3.522, 5.484], [5.869, 3.288, 7.393], [1.583, 7.048, 10.053], [4.527, 1.99, 3.777], [8.117, 7.289, 5.677], [11.096, 5.381, 8.188], [8.81, 7.41, 10.999], [8.255, 8.635, 2.193], [11.12, 7.273, 6.105], [11.221, 0.491, 10.975], [4.532, 8.049, 9.483], [1.719, 0.361, 9.031], [1.903, 10.965, 6.59], [8.342, 3.662, 3.113], [3.875, 10.257, 8.134], [7.396, 5.626, 4.245], [7.03, 5.64, 7.001], [1.602, 9.077, 8.422], [7.0, 0.35, 11.255], [8.112, 1.576, 7.618], [7.354, 4.392, 9.301], [3.704, 8.303, 2.927], [6.069, 8.387, 4.159], [4.338, 1.144, 0.887], [6.473, 9.09, 0.276], [9.507, 6.109, 3.161], [2.438, 0.529, 4.238], [2.74, 5.819, 4.087], [9.615, 5.133, 6.046], [8.76, 11.103, 2.837], [1.022, 9.327, 11.029], [1.111, 9.516, 4.558], [10.812, 5.795, 1.054], [6.834, 1.221, 2.884], [7.093, 6.478, 2.239], [10.722, 9.956, 1.708], [0.164, 2.554, 9.207], [6.152, 10.189, 9.177]], "Si": [[2.13, 5.915, 11.08], [8.094, 5.47, 5.731], [0.552, 10.567, 0.65], [0.892, 8.421, 9.703], [0.934, 1.399, 9.984], [11.08, 5.955, 2.654], [7.054, 10.187, 10.5], [4.853, 6.52, 9.934], [5.605, 0.829, 4.028], [4.611, 9.176, 3.917], [11.049, 5.746, 6.634], [8.152, 5.242, 2.694], [2.266, 10.445, 5.12], [5.053, 9.214, 8.46], [2.708, 1.301, 1.004], [6.286, 4.627, 8.159], [2.886, 2.0, 3.775], [2.28, 10.49, 8.069], [1.687, 4.68, 4.499], [9.454, 9.655, 2.653], [9.072, 8.329, 9.661]], "Ti": [[7.656, 7.652, 3.821], [7.254, 7.508, 0.631], [6.109, 1.507, 0.984]]}}, "run_times": ["melt and quench on the learned potential PET-MAD-S 1.6 (with VASP's single points, to correct its pressure), 6 runs (97 to 100 atoms): 4,270 to 17,459 s each on 4 vCPUs (AMD EPYC, Intel Xeon).", "r²SCAN+rVV10 relaxation in VASP, 6 runs (97 to 100 atoms): 218 to 526 s each on 16 vCPUs (AMD EPYC, Intel Xeon).", "r²SCAN response to a field in VASP, 4 runs (97 to 100 atoms): 1,482 to 2,168 s each on 16 vCPUs (AMD EPYC).", "r²SCAN response to a field in VASP (again, by damped steps, as the Born charges had missed their sum rule), 4 runs (97 to 100 atoms): 910 to 2,961 s each on 16 vCPUs (AMD EPYC, Intel Xeon).", "r²SCAN+rVV10 force constants in VASP, 4 runs (97 to 100 atoms): 415 to 891 s each on 16 vCPUs (AMD EPYC, Intel Xeon).", "r²SCAN+rVV10 elastic constants in VASP, 6 runs (97 to 100 atoms): 910 to 1,411 s each on 16 vCPUs (AMD EPYC).", "HSE06 levels in VASP, 4 runs (97 to 100 atoms): 163 to 306 s each on 16 vCPUs (AMD EPYC).", "r²SCAN optical spectrum in VASP, 4 runs (97 to 100 atoms): 631 to 953 s each on 16 vCPUs (AMD EPYC)."]}